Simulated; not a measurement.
{"formula": "CdAl4Sb4S", "space_group": "R3m", "property": "spin–orbit splittings at the band edges", "method": {"name": "r²SCAN with spin–orbit coupling", "program": "dft", "known_error": "In our tests on 11 semiconductors with no atom heavier than tellurium, r²SCAN's split-off energies were typically 5% under the measured ones (in Carrier and Wei, arXiv:cond-mat/0403409), while its gaps are usually too narrow, and its spin splittings have had only one test against measurement (Sakano et al., arXiv:1205.3005)."}, "notes": ["The bands, and so the gap, were made self-consistent with spin–orbit coupling, with no atom moved.", "The remaining notes are on the crystal's structure and ground state.", "Without spin–orbit coupling, a narrow gap in r²SCAN+rVV10 of a compound of Sb, Te, Hg or Tl can be too wide as well as too narrow.", "With spin–orbit coupling a gap in r²SCAN+rVV10 is usually too narrow, so it needn't be nearer the real one than the gap without."], "structure": {"cell": {"a": 4.325, "c": 52.529}, "sites": [["Cd", "3a", 0, 0, 0], ["Al", "3a", 0, 0, 0.1961], ["Al", "3a", 0, 0, 0.3936], ["Al", "3a", 0, 0, 0.5973], ["Al", "3a", 0, 0, 0.7948], ["Sb", "3a", 0, 0, 0.1452], ["Sb", "3a", 0, 0, 0.5465], ["Sb", "3a", 0, 0, 0.744], ["Sb", "3a", 0, 0, 0.9475], ["S", "3a", 0, 0, 0.3504]], "relaxed_in": "r²SCAN+rVV10", "starting_structure": "a calculated one, made by putting other elements into a structure from the Materials Project or the Crystallography Open Database and relaxing it with the learned potential PET-OMat"}, "values": {"r²SCAN_gap_without_the_coupling_eV": 1.03, "r²SCAN_gap_with_the_coupling_eV": 0.83, "valence_top_at": "Γ", "conduction_bottom_at": "Γ", "valence_spin_splitting_meV": 0, "valence_spin_splitting_coefficient_α_eV_Å": "under 0.05", "conduction_spin_splitting_meV": 2, "conduction_spin_splitting_coefficient_α_eV_Å": 0.21}, "ground_state": {"method": "r²SCAN+rVV10", "program": "dft", "energy_above_hull_meV_per_atom": 17, "magnetic_order": "none"}, "notes_on_the_results": {"notes": ["Without the coupling, neither edge is a threefold level that lies clear of the other bands, so no split-off energy is given.", "Spins at the valence edge: the band's two branches lie within 1 meV of each other. Near Γ they have no splitting that is linear in k, or one with a coefficient under 0.05 eV Å.", "Spins at the conduction edge: the band's two branches lie 1.9 meV apart. The edge lies 0.004 Å⁻¹ from Γ, where time reversal makes them meet, and under 1 meV lower than the band there. Near Γ they part by 2αk, with a linear coefficient α of 0.21 eV Å across [0 0 1] and next to nothing along it. The spins circle round the point at right angles to k, in Rashba's pattern. Their component along any one axis makes up at most 50% of their squared length, with each direction of k weighted by its splitting squared."]}, "run_times": {"this_property": ["r²SCAN single point, 2 runs (10 atoms): 5 s (49 k-points) and 13 s (169 k-points) on 4 vCPUs (AMD EPYC).", "r²SCAN single point with band energies, 2 runs (10 atoms, 49 k-points): 7 s (bands at 3 k-points) and 11 s (bands at 28 k-points) on 4 vCPUs (AMD EPYC).", "r²SCAN+SOC single point with band energies (10 atoms, 49 k-points, with a search for the band edges): 78 s on 16 vCPUs (AMD EPYC).", "Together these used 23 vCPU-minutes."]}}